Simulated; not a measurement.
{"material": "amorphous Fe₄₄Co₃₇Nb₁₂Si₇", "nominal_atomic_percent": {"Co": 37.0, "Fe": 44.0, "Nb": 12.0, "Si": 7.0}, "how_its_cells_were_made": "The learned potential PET-OMat-S 1.0 cooled 4 melts of about 100 atoms (starting temperature 1800 to 2100 K) at 58 to 70 K/ps, with its pressure corrected to DFT's, to 45% of their starting temperature, and then to 300 K in a few ps. VASP, in r²SCAN at one k-point, with collinear spin from a ferromagnetic start, then relaxed each glass's atoms and volume at 0 K. So fast a quench leaves more disorder than a real glass has, and the composition may really crystallise or unmix.", "cell": "Number 2 of 4. One cell's values scatter about the glass's.", "atoms_in_the_cell": {"Co": 38, "Fe": 45, "Nb": 12, "Si": 7}, "structure": {"method": "A learned potential's quench, relaxed in r²SCAN by VASP.", "cubic_cell_side_angstrom": 10.783, "positions_angstrom": {"Co": [[6.31, 2.36, 0.39], [2.49, 10.01, 6.95], [0.97, 5.13, 2.63], [1.2, 6.92, 8.57], [1.74, 1.53, 0.94], [6.42, 10.24, 8.41], [3.14, 5.89, 6.74], [6.07, 1.81, 6.9], [3.32, 6.69, 9.42], [5.05, 8.57, 9.85], [0.02, 10.64, 9.99], [10.49, 0.55, 1.51], [2.84, 2.51, 9.53], [9.31, 4.77, 6.42], [3.64, 8.09, 7.7], [7.47, 8.18, 9.66], [4.87, 1.41, 4.78], [0.09, 7.65, 2.72], [3.46, 1.09, 2.71], [3.03, 8.78, 0.29], [5.68, 1.06, 2.3], [0.4, 9.03, 0.81], [2.48, 4.54, 4.61], [8.35, 3.62, 0.24], [3.46, 5.21, 2.21], [8.82, 9.79, 0.67], [5.97, 7.96, 7.48], [8.16, 1.16, 2.11], [0.82, 5.41, 6.41], [1.8, 4.16, 0.5], [8.58, 3.38, 4.18], [5.58, 5.82, 6.74], [8.17, 0.17, 6.74], [7.64, 9.22, 5.0], [4.93, 9.38, 1.46], [9.8, 1.3, 4.18], [4.39, 4.05, 8.01], [2.36, 3.45, 6.8]], "Fe": [[1.63, 0.81, 8.6], [8.78, 3.63, 8.62], [7.46, 1.65, 8.72], [9.88, 7.89, 9.66], [1.73, 9.1, 9.22], [3.7, 0.36, 0.29], [6.62, 7.61, 1.04], [10.07, 5.35, 0.91], [7.9, 6.12, 8.2], [8.86, 1.36, 10.65], [7.03, 3.98, 6.74], [4.02, 2.79, 1.01], [2.72, 2.3, 4.76], [1.15, 1.04, 3.38], [8.22, 8.56, 7.29], [5.94, 4.77, 0.8], [3.6, 1.48, 7.04], [5.72, 6.34, 9.36], [9.88, 1.27, 8.24], [0.98, 9.48, 4.85], [10.01, 7.87, 5.21], [10.29, 5.35, 9.23], [1.94, 4.68, 8.83], [8.66, 10.17, 9.09], [5.05, 1.86, 9.24], [0.34, 3.42, 4.78], [9.06, 7.58, 1.26], [6.75, 4.85, 4.45], [5.0, 9.97, 3.72], [4.4, 5.84, 4.62], [7.96, 7.36, 3.45], [4.34, 6.82, 0.74], [6.44, 4.04, 9.24], [3.96, 4.61, 10.27], [4.06, 10.43, 8.75], [3.98, 7.75, 2.88], [1.48, 7.8, 6.52], [7.81, 6.62, 5.87], [8.93, 2.36, 6.32], [0.19, 3.32, 7.53], [3.63, 8.37, 5.3], [7.11, 9.65, 2.59], [5.91, 7.71, 4.67], [4.7, 3.42, 3.3], [7.97, 5.33, 2.14]], "Nb": [[0.17, 2.76, 10.12], [6.54, 10.62, 0.05], [7.23, 1.1, 4.5], [1.9, 6.86, 4.11], [10.17, 3.03, 2.15], [0.77, 1.13, 6.07], [5.36, 10.12, 6.24], [9.62, 9.77, 3.36], [2.18, 9.55, 2.52], [1.49, 6.74, 0.64], [9.8, 5.6, 3.94], [10.62, 9.53, 7.4]], "Si": [[5.74, 6.13, 2.72], [3.01, 10.75, 4.85], [7.03, 3.17, 2.48], [4.67, 3.59, 5.72], [9.98, 6.88, 7.33], [2.15, 3.19, 2.62], [7.98, 5.9, 10.51]]}}, "density": {"method": "The volume that VASP's r²SCAN gave after the learned potential's quench.", "known_error": "Against 31 measured amorphous metals it was 3% high on average, and its root-mean-square error in a change was 9%.", "g_per_cm3": 8.03}}